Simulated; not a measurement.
{"formula": "Sr2MgGe2O7", "space_group": "P-42_1m", "property": "quasiparticle band gap", "method": {"name": "G₀W₀ from r²SCAN, without phonons or spin–orbit coupling, but for the values that name the coupling", "program": "dft", "known_error": "In our tests on 25 oxides such as SnO₂, CaO and LaAlO₃, G₀W₀ from r²SCAN missed 12 measured band gaps by 0.4 eV on average, either way, and lay 0.3 above 13 edges of absorption."}, "notes": ["For the gap with spin–orbit coupling, each band edge is moved as the coupling moves it in r²SCAN.", "Excitons absorb light below this gap: by some tens of meV in a covalent semiconductor, by up to several tenths of an eV in an oxide, and by 1 to 4 eV where molecular ions or separate groups, such as NO₂⁻ or VO₄³⁻, hold them.", "The DFT code gives the quasiparticle levels, and our own scripts extrapolate them in plane waves and k-points and interpolate them onto a denser mesh of k-points."], "values": {"band_gap_eV": 6.67, "gap_type": "indirect", "valence_top_at": "Z", "conduction_bottom_at": "Γ", "least_direct_gap_eV": 6.77, "least_direct_gap_at": "Γ", "numerical_error_eV": 0.08, "quasiparticle_weight_at_valence_top": 0.78, "quasiparticle_weight_at_conduction_bottom": 0.85, "gap_between_the_same_states_in_r²SCAN_eV": 4.39, "gap_between_the_same_states_with_bare_exchange_eV": 13.8, "band_gap_with_spin_orbit_eV": 6.66, "least_direct_gap_with_spin_orbit_eV": 6.76}, "structure": {"cell": {"a": 8.175, "c": 5.318}, "sites": [["Sr", "4e", 0.1652, 0.6652, 0.4917], ["Mg", "2a", 0, 0, 0], ["Ge", "4e", 0.3572, 0.8572, 0.0505], ["O", "2c", 0, 0.5, 0.817], ["O", "4e", 0.3615, 0.8615, 0.7261], ["O", "8f", 0.0816, 0.1783, 0.7949]], "relaxed_in": "r²SCAN", "starting_structure": "a calculated one from the Materials Project"}, "ground_state": {"method": "r²SCAN", "program": "dft", "energy_above_hull_meV_per_atom": 0, "band_gap_eV": 4.38, "magnetic_order": "none"}, "notes_on_the_results": {"notes": ["On 16 k-points, with the screening and the empty bands cut off at 100 eV, G₀W₀'s gap is an unconverged 6.20 eV. Extrapolating the mesh, from 8 and 16 points, changes that by −0.01 eV. Extrapolating the basis, by runs with harder PAW files and cutoffs of up to 260 eV on a coarser mesh, and by a remainder that is fitted to higher cutoffs in small cells, changes it by +0.47 eV. The numerical error is about ±0.08 eV, mostly from the basis.", "Spin–orbit coupling changes r²SCAN's gap by under 0.02 eV."]}, "run_times": {"this_property": ["G₀W₀@r²SCAN quasiparticle energies with their ground state, 4 runs (24 atoms): from 32 s (2 k-points, 907 bands, 100 eV screening cutoff) to 2.1 min (2 k-points, 1,811 bands, 165 eV screening cutoff) on 4 vCPUs (AMD EPYC), summing to 5.3 min.", "G₀W₀@r²SCAN quasiparticle energies with their ground state, 2 runs (24 atoms): 47 s (16 k-points, 907 bands, 100 eV screening cutoff) and 2.0 min (2 k-points, 3,484 bands, 260 eV screening cutoff) on 16 vCPUs (AMD EPYC).", "r²SCAN single point with band energies (24 atoms, 24 k-points, bands at 2 k-points): 17 s on 4 vCPUs (AMD EPYC).", "r²SCAN+SOC single point with band energies (24 atoms, 24 k-points, with a search for the band edges over many further k-points): 34 s on 16 vCPUs (AMD EPYC).", "r²SCAN single point with band energies (24 atoms, 24 k-points, bands at 1 k-point): 13 s on 4 vCPUs (AMD EPYC).", "Together these used 77 vCPU-minutes."]}}